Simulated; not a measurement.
{"formula": "CeSb3S6", "space_group": "P2_1/m", "property": "effective masses", "method": {"name": "r²SCAN+rVV10 without spin–orbit coupling or phonons, as the bare bands' conductivity masses, averaged over each edge's carriers at 300 K", "program": "The DFT code and BoltzTraP2 26.3.1", "known_error": "We have no test on magnets or on bands as narrow as its holes', whose masses depend strongly on the functional, and whose real carriers often hop as small polarons."}, "notes": ["A carrier's mass is the harmonic mean over directions.", "The distance to the next band is the least at one k-point, among the states within 0.1 eV of the edge.", "The masses are averaged over magnetic domains.", "A density-of-states mass is that of one band with both spins which would hold as many carriers.", "Spin–orbit coupling on its heavy atoms can change the masses markedly.", "The moments are held in their order, which a real crystal may have lost at 300 K. Another order, even of nearly the same energy, can halve or double a heavy mass.", "Values are capped at 50 mₑ. A heavier mass is only rough, and the interpolation's noise can make it far too light.", "Coordinates of k are in the reciprocal axes of the conventional cell.", "The remaining notes are on the crystal's structure and ground state.", "r²SCAN leaves the 4f electron of trivalent Ce at the Fermi level, which can make an insulator a metal. A partly filled 4f shell has several states in r²SCAN, and a calculation can end in one that is up to 0.1 eV per atom above the lowest.", "The ground state's two gaps alone don't show whether spin–orbit coupling has inverted the bands.", "Beside the open 4f shell of trivalent Ce, Eu or Yb, the gap in r²SCAN+rVV10 usually opens at the 4f levels, and was 4 to 8 times too narrow in our tests on five oxides.", "r²SCAN+rVV10 can choose the wrong magnetic order, or give one to a crystal that really has none."], "caution": "Some of these results are doubtful; see the notes after them.", "values": {"electron_mass_mₑ": 0.59, "electron_masses_by_direction_mₑ": {"along b": 0.29, "normal to the ab plane": 0.67, "along a": 4.4}, "electron_density_of_states_mass_mₑ": 0.95, "effective_density_of_conduction_states_at_300_K_per_cm3": 2.3e+19, "conduction_bottom_at": "zone-boundary point k = (0.5, 0, 0)", "distance_to_the_next_conduction_band_of_its_spin_eV": 0.36, "distance_to_the_conduction_bottom_of_the_other_spin_eV": 0.01, "hole_mass_mₑ": 12, "hole_masses_by_direction_mₑ": {"along b": 4.3, "along a": 48, "normal to the ab plane": "over 50"}, "hole_density_of_states_mass_mₑ": 5.6, "effective_density_of_valence_states_at_300_K_per_cm3": 3.4e+20, "valence_top_at": "zone-boundary point k = (0.5, 0, −0.5)", "distance_to_the_next_valence_band_of_its_spin_eV": 0.0, "distance_to_the_valence_top_of_the_other_spin_eV": 1.03}, "structure": {"cell": {"a": 11.372, "b": 3.876, "c": 11.613, "beta": 99.63}, "sites": [["Ce", "2e", 0.1847, 0.25, 0.0248], ["Sb", "2e", 0.3368, 0.25, 0.415], ["Sb", "2e", 0.5819, 0.25, 0.1637], ["Sb", "2e", 0.9733, 0.25, 0.699], ["S", "2e", 0.1212, 0.25, 0.447], ["S", "2e", 0.2724, 0.25, 0.7901], ["S", "2e", 0.6214, 0.25, 0.4432], ["S", "2e", 0.619, 0.25, 0.9611], ["S", "2e", 0.7881, 0.25, 0.7805], ["S", "2e", 0.9594, 0.25, 0.1189]], "relaxed_in": "r²SCAN+rVV10", "starting_structure": "a calculated one from the Alexandria database"}, "ground_state": {"method": "r²SCAN+rVV10", "program": "dft", "energy_above_hull_meV_per_atom": 10, "magnetic_order": "ferromagnetic", "kind_of_order_is_decided_in_this_method": false}, "notes_on_the_results": {"notes": ["Holes, whose edge lies at the zone-boundary point k = (0.5, 0, −0.5): 4.31 mₑ along b, 47.6 along a and 250 normal to the ab plane, with a harmonic mean of 11.7. Their density-of-states mass, that of one band with both spins which would hold as many carriers as all their valleys do, is 5.65 mₑ. At the edge's own wavevector, the next band of its spin lies 0.04 eV lower. Among the states within 0.1 eV of the edge, that vertical distance falls to zero. The other spin's edge lies about 1.03 eV lower.", "HSE06 puts the valence top at zone-boundary point k = (0, 0, 0.5), so the holes' masses may differ from these.", "The gap of these bands, 0.10 eV, is well under HSE06's, 1.58, so a light band's mass is probably too light.", "The conduction band may be cerium's 4f, which r²SCAN misplaces.", "The remaining notes are on the crystal's structure and ground state.", "The magnetic order is undecided, since the lowest states are too close to rank with confidence.", "A distortion to a lower symmetry shifts atoms by up to 0.02 Å, which is averaged out in the structure that is given."]}, "run_times": {"this_property": ["r²SCAN+rVV10 single point with band energies, 6 runs (20 atoms, 90 k-points, spin-polarised): from 1.9 min (bands at 165 k-points) to 4.5 min (bands at 320 k-points) on 16 vCPUs (Intel Xeon), summing to 17 min.", "BoltzTraP2, band interpolation and Boltzmann transport (20 atoms, 6 bands, 671 irreducible k-points): 23 s on 4 vCPUs (Intel Xeon).", "Together these used 4.5 vCPU-hours."]}}